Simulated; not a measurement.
{"formula": "PdS2O7", "space_group": "P2_1/c", "property": "refractive index and optical absorption", "method": {"name": "r²SCAN by independent particles, moved to HSE06's gap, without excitons, local fields, phonons or spin–orbit coupling", "program": "dft", "known_error": "In our tests on 54 crystals with direct gaps over 1.2 eV, it missed the refractive index measured below the gap by 3% on average, while Abbe numbers were about a quarter too high, and absorption near the edge was often only half the measured."}, "notes": ["If this gap lies between the filled and the empty d levels of Pd, excitations within that shell can absorb light far below it.", "The onsets share the error of HSE06's gap. We have no test on such crystals, and in our tests on nine compounds of Pd, Pt or Ir without moments, none an oxide, fluoride or chloride, HSE06 missed the measured gap by 0.3 eV on average, either way.", "Coordinates of k are in the reciprocal axes of the conventional cell.", "The remaining notes are on the crystal's structure and ground state.", "A crystal with this formula and space group has been made, but this one began from another, predicted structure, and needn't have the same arrangement of atoms.", "In our tests on compounds of Rh, Ir, Pd, Pt or Au with oxygen or a halogen, the gap in r²SCAN was typically 30 to 50% narrower than HSE06's, which may itself be too wide."], "caution": "Some of these results are doubtful; see the notes after them.", "structure": {"cell": {"a": 5.38, "b": 13.211, "c": 8.925, "beta": 123.01}, "sites": [["Pd", "4e", 0.1739, 0.1425, 0.327], ["S", "4e", 0.1755, 0.6906, 0.5845], ["S", "4e", 0.4262, 0.0311, 0.7017], ["O", "4e", 0.1124, 0.1753, 0.0845], ["O", "4e", 0.1422, 0.7448, 0.2058], ["O", "4e", 0.235, 0.1072, 0.5645], ["O", "4e", 0.2401, 0.5788, 0.6826], ["O", "4e", 0.3242, 0.0096, 0.8149], ["O", "4e", 0.4212, 0.7119, 0.5709], ["O", "4e", 0.4748, 0.5564, 0.1195]], "relaxed_in": "r²SCAN", "starting_structure": "a calculated one from the Open Quantum Materials Database"}, "values": {"refractive_index_at_long_wavelengths": 1.79, "electronic_permittivity": 3.2, "refractive_index_at_589_nm": 1.84, "refractive_index_at_589_nm_by_polarisation": {"nearly perpendicular to the bc plane": 1.76, "along b": 1.8, "at 6° from c": 1.95}, "birefringence_at_long_wavelengths": 0.156, "birefringence_at_589_nm": 0.191, "abbe_number": 17, "onset_of_direct_absorption_at_1_per_μm_eV": 3.08, "onset_above_band_gap_eV": 0.06, "onset_of_direct_absorption_at_10_per_μm_eV": 3.79, "direct_absorption_at_589_nm_per_μm": 0, "efficiency_of_an_ideal_solar_cell_0.5_μm_thick_by_direct_absorption_percent": 2.6}, "ground_state": {"method": "r²SCAN", "program": "dft", "energy_above_hull_meV_per_atom": 39, "magnetic_order": "none"}, "notes_on_the_results": {"notes": ["Every transition is moved up by 1.81 eV, which makes the least direct gap 3.06 eV, as in HSE06. The band gap in HSE06 is 3.02 eV, and without phonons nothing is absorbed between the two.", "The transition across r²SCAN's least direct gap, at a point near k = (0.46, 0, −0.74), is forbidden or nearly so: its Kane energy 2|p|²/m is under 0.01 eV. No transition at that point up to 3.0 eV higher has a mean Kane energy of 1 eV.", "The polarisations' onsets lie close together: their spread, from where one reaches 1 per μm to where all do, is 0.08 eV.", "Up to 10 eV, the mean ε₂, smoothed by 0.1 eV, has 6 peaks, of which the lowest in energy and the most prominent are 0.74 at 3.3 eV, 1.5 at 3.9 eV, 3.6 at 5.2 eV and 1.6 at 6.3 eV.", "Sunlight (AM1.5G) offers 1.7 mA/cm² above the band gap of 3.02 eV, of which a film 500 nm thick on a mirror, with no reflection at its front, absorbs 1.1. With only the radiative loss of a perfect absorber with that gap, a film's efficiency would be 2.6%. That is as uncertain as the absorption near the edge.", "The shift exceeds the gap that it corrects, so the strength of the absorption near the edge is uncertain.", "The remaining notes are on the crystal's structure and ground state.", "The crystal lies 39 meV per atom above another structure of this formula, one from the Materials Project in space group P2_1/c too but with its atoms arranged differently."]}, "run_times": {"this_property": ["HSE06 single point with band energies (40 atoms, 30 k-points, bands at 7 k-points): 56 s on 32 vCPUs (Intel Xeon).", "r²SCAN single point with independent-particle optics (40 atoms, 40 k-points, 20-point k-mesh for the optics, 280 bands, k·p interpolation between the k-points): 93 s on 16 vCPUs (Intel Xeon).", "r²SCAN single point with independent-particle optics (40 atoms, 40 k-points, 1 k-point for the optics, 71 empty bands): 35 s on 16 vCPUs (Intel Xeon).", "Together these used 64 vCPU-minutes."]}}